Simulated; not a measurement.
{"material": "amorphous In₃₉Sn₃₈Ga₂₃ oxide", "nominal_atomic_percent": {"Ga": 8.55, "In": 14.5, "O": 62.83, "Sn": 14.13}, "how_its_cells_were_made": "The learned potential PET-MAD-S 1.6 cooled 6 melts of about 100 atoms (starting temperature 3400 to 4200 K) at 76 to 91 K/ps, with its pressure corrected to DFT's, to 45% of their starting temperature, and then to 300 K in a few ps. VASP, in r²SCAN+rVV10 without spin, then relaxed each glass's atoms and volume at 0 K. Springs kept the hot anions from pairing. So fast a quench leaves more disorder than a real glass has, and the composition may really crystallise or unmix.", "cell": "Number 1 of 6. One cell's values scatter about the glass's.", "atoms_in_the_cell": {"Ga": 9, "In": 15, "O": 64, "Sn": 14}, "structure": {"method": "A learned potential's quench, last relaxed in r²SCAN+rVV10 by our DFT code.", "cubic_cell_side_angstrom": 10.797, "positions_angstrom": {"Ga": [[4.4, 7.05, 5.51], [6.0, 4.12, 5.79], [2.24, 4.67, 6.69], [3.12, 0.76, 2.45], [10.5, 6.31, 7.31], [3.61, 5.18, 9.32], [5.79, 9.94, 1.99], [2.5, 7.76, 3.01], [2.96, 1.56, 10.29]], "In": [[8.07, 1.18, 6.94], [5.56, 1.11, 4.73], [2.82, 10.18, 5.43], [10.1, 3.48, 8.37], [2.47, 5.15, 1.28], [9.1, 8.07, 1.72], [6.76, 7.05, 10.25], [5.83, 9.35, 7.22], [3.68, 3.98, 3.85], [5.36, 3.2, 1.12], [3.81, 1.93, 7.33], [0.12, 1.56, 4.91], [2.55, 7.95, 7.86], [0.24, 10.7, 1.96], [5.77, 6.74, 2.76]], "O": [[10.3, 6.41, 0.93], [2.63, 7.49, 1.18], [6.97, 10.58, 0.64], [1.93, 6.01, 3.2], [1.98, 3.96, 5.02], [6.2, 7.61, 5.86], [7.14, 10.5, 5.65], [5.72, 2.0, 8.35], [2.77, 0.66, 8.72], [2.93, 6.36, 6.55], [9.23, 8.01, 6.73], [9.11, 1.78, 3.5], [1.12, 3.75, 2.23], [7.58, 6.45, 1.69], [1.55, 8.89, 4.07], [8.97, 10.21, 2.28], [4.02, 10.75, 3.87], [0.25, 8.85, 1.15], [0.64, 2.11, 9.27], [5.47, 7.83, 0.85], [6.69, 8.74, 3.08], [4.57, 2.88, 5.52], [3.37, 3.93, 7.93], [6.21, 4.92, 7.46], [9.24, 8.07, 3.88], [4.01, 10.0, 1.42], [8.97, 5.38, 7.6], [0.74, 4.81, 7.69], [4.97, 5.38, 4.75], [7.44, 3.44, 2.16], [10.76, 7.46, 8.78], [1.9, 0.95, 0.92], [3.93, 8.65, 6.48], [6.63, 0.61, 3.0], [8.47, 8.28, 10.5], [7.48, 10.48, 8.36], [1.41, 0.79, 3.43], [9.92, 10.37, 5.03], [1.88, 1.16, 6.28], [7.52, 5.14, 5.05], [2.14, 8.82, 9.7], [7.64, 5.16, 10.14], [9.5, 4.91, 2.96], [9.97, 1.41, 0.92], [2.56, 3.33, 10.78], [10.21, 3.59, 5.12], [10.14, 1.55, 6.93], [7.15, 2.56, 5.41], [8.21, 2.79, 8.23], [10.27, 10.29, 8.99], [1.96, 5.76, 10.14], [9.99, 3.93, 10.58], [5.07, 9.68, 9.32], [1.21, 9.32, 6.77], [7.17, 7.73, 8.29], [7.09, 2.29, 10.72], [4.19, 7.0, 9.19], [4.15, 2.34, 2.66], [0.24, 6.48, 5.48], [4.17, 7.68, 3.75], [4.48, 4.99, 2.06], [4.66, 1.45, 0.08], [5.09, 4.39, 10.15], [4.69, 0.26, 6.48]], "Sn": [[8.42, 3.57, 4.09], [6.15, 0.57, 9.79], [8.14, 9.82, 4.07], [7.55, 6.42, 6.71], [0.63, 2.72, 0.49], [8.82, 4.97, 1.03], [0.82, 0.49, 7.98], [10.71, 8.51, 5.25], [8.09, 1.32, 1.66], [3.91, 8.6, 10.66], [0.46, 4.91, 3.98], [0.86, 7.46, 10.63], [8.99, 8.84, 8.67], [6.69, 3.7, 9.07]]}}, "density": {"method": "The volume that VASP's r²SCAN+rVV10 gave after the learned potential's quench.", "known_error": "It was 4% from the measured density (root mean square) in 45 oxide glasses and dense films.", "g_per_cm3": 6.64}, "thermal_conductivity": {"method": "Calculated by the harmonic theory of Allen and Feldman, in r²SCAN+rVV10 without spin, by our plane-wave PAW DFT code. That relaxed the cell's atoms again at its volume, to 0.003 eV/Å, and found its force constants by perturbation theory, at 500 eV and Γ. They were interpolated to 4×4×4 wavevectors, with the long-ranged forces of the Born charges. A mode's diffusivity sums its couplings to the others by the heat flux, and we gave that sum's delta function a Gaussian's standard deviation of 1.1 meV, which is four spacings of the lower half of the modes. The modes have Bose–Einstein statistics, and the structure is frozen at every temperature. Anharmonicity, the long free paths of sound waves, any electrons' heat and a film's interfaces are left out.", "known_error": "It usually reads low, and it failed its check on films. For about 55 bulk oxide glasses at room temperature, it gave a median 0.8 of the measured value, and 0.65 to 1.1 for eight in ten. About a quarter of those were measured as diffusivities, which we multiplied by our own heat capacities. For 19 oxide and nitride films the median was 0.8 too, but that range was 0.5 to 1.6, and it predicted the changes between one laboratory's films no better than assuming none. In–Zn and In–Ga–Zn oxides read 0.45 to 0.75, and no oxide of Hf or Zr could be checked. Other temperatures are nearly unchecked, and the cold values can be much lower still, as Si₃N₄'s was at 100 K.", "at_300_k_w_per_m_k": 0.827, "along_x_y_and_z_at_300_k_w_per_m_k": [0.875, 0.782, 0.825], "by_temperature_w_per_m_k": {"100 K": 0.446, "150 K": 0.597, "200 K": 0.703, "250 K": 0.776, "300 K": 0.827, "400 K": 0.889, "500 K": 0.923, "600 K": 0.943}}, "dielectric_response": {"method": "Perturbation theory in r²SCAN+rVV10 by our DFT code, on a shifted 2×2×2 mesh, with the ions' part from the harmonic modes at Γ. One soft mode can dominate that part in a cell.", "known_error": "These weren't themselves checked against measurements. In 356 oxide cells both constants were a median 2% above those of a method in VASP, whose static constant erred by about 25% against measured oxides. That one was 1.6 to 1.8 times too high for five of nine films with much La or Zr, and only 0.4 to 0.6 of the four highest measured constants, those of Nb₂O₅, SrTa₂O₆, LaLuO₃ and a bismuth borate.", "electronic_dielectric_constant": 4.31, "static_dielectric_constant": 15.6, "mean_born_charges_e": {"Ga": 3.01, "In": 3.37, "O": -2.11, "Sn": 4.12}}, "run_times": ["r²SCAN+rVV10 relaxation, perturbation theory with a field and Allen–Feldman sums in our DFT code (102 atoms): 992 s on 16 vCPUs (AMD EPYC)."]}